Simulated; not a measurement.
{"formula": "Ta2MoRh", "space_group": "Fm-3m", "property": "optical response and colour of a metal", "method": {"name": "r²SCAN", "program": "dft", "known_error": "In our tests on 21 metals, its reflectance near 633 nm missed the measured one by 4 percentage points in the median, but by 19 to 28 in copper, TiN and AuAl₂, and in an earlier test by 38 in VN."}, "notes": ["The spectrum is that of independent particles, without local fields or spin–orbit coupling. The free electrons' damping isn't calculated, but taken as 0.1 eV. The transitions between bands are smeared by 0.1 eV, and their lifetimes, which would smooth peaks and dips, are left out.", "A reflectance is a flat surface's at normal incidence, and the colour is that of its mirror reflection in daylight. They and ε are means over polarisations. The film is free-standing and has that mean ε, and the sunlight is AM1.5G. The sphere is far smaller than the wavelength, and a value for a range is a mean over photon energy.", "The lowest plasmon is taken as the first energy at which ε₁ rises through zero with an ε₂ under 2, or under 5 if that zero is sharp. The strongest peak of energy loss can lie far higher. Over 8 eV ε₁ often grazes zero, so the plasmon can be many eV wide, and another zero could have counted. Its energy hasn't been tested against measurement."], "structure": {"cell": {"a": 6.376}, "sites": [["Ta", "8c", 0.25, 0.25, 0.25], ["Mo", "4a", 0, 0, 0], ["Rh", "4b", 0.5, 0.5, 0.5]], "relaxed_in": "r²SCAN", "starting_structure": "a calculated one from the Alexandria database"}, "values": {"unscreened_plasma_energy_of_free_electrons_eV": 5.31, "lowest_plasmon_eV": 11.31, "interband_onset_eV": null, "reflectance_percent": {"450 nm": 64, "550 nm": 58, "633 nm": 54, "650 nm": 54}, "permittivity_at_633_nm": {"ε1": 17, "ε2": 28}, "interband_ε2": {"0.5 eV": 35, "0.75 eV": 20, "1 eV": 18, "1.25 eV": 20, "1.5 eV": 29, "2 eV": 28, "3 eV": 25, "5 eV": 14}, "colour_CIELAB": {"L*": 81, "a*": -2, "b*": -6, "C*": 6}, "sunlight_absorbed_by_an_opaque_piece_percent": 41, "daylight_through_a_10_nm_film_percent": 11, "absorption_of_a_small_sphere_in_water_um2_per_um3": {"400 to 700 nm": 7.0, "700 to 1350 nm": 4.3}, "mean_interband_ε2_from_800_to_2500_nm": 22}, "ground_state": {"method": "r²SCAN", "program": "dft", "energy_above_hull_meV_per_atom": 57, "magnetic_order": "none"}, "notes_on_the_results": {"notes": ["The DFT code found the electrons' ground state again for the spectrum, with its own PAW datasets, at the structure that an earlier build had relaxed. The spectrum's ε₁ includes, at each photon energy, the part from the empty bands above those that are summed, and from the atoms' cores where their datasets allow that.", "The mean ε₁ first rises through zero at 0.99 eV, but with an ε₂ of 21 that is too damped to count as a plasmon. The lowest zero that is sharp, or has little loss, is the plasmon at 11.31 eV.", "Up to 8 eV, the mean ε₂ of the transitions between bands has a local peak of 45 at 2.5 eV. It is already over 1 at 0.3 eV, the lowest energy that is looked at, so no onset is given. A clear window, in which it stays under 1 just above the plasmon, is looked for only where the plasmon lies under 5 eV.", "Between 0.5 and 5 eV, a small sphere of it in water absorbs with its most prominent peak at 0.98 eV, where its cross-section for each volume is 5.0 μm² per μm³ and ε is −1.0 + 21i. By 5 eV that cross-section has risen further, to 39. The sphere's plasmon needs ε₁ near −3.5 and a small ε₂."]}, "run_times": {"this_property": ["r²SCAN single point with independent-particle optics (4 atoms, 1,024 k-points, 42 empty bands, k·p interpolation between the k-points): 41 s on 16 vCPUs (Intel Xeon)."]}}